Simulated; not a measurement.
{"material": "amorphous TiO₂ on GaSb", "family": "amorphous insulators on silicon, germanium and other cubic channels", "design": {"channel": "GaSb", "host": "Ti", "guest": null, "share": 0.5, "nitrogen": 0}, "what": "one periodic stack of amorphous TiO₂ and GaSb(001), with two interfaces", "formula": "Ga48Ti52O116Sb40", "method": "A stack is periodic, with two abrupt interfaces on GaSb(001), and has no native oxide, interlayer, hydrogen or fixed charge. Both of the channel's faces end in Ga. The insulator has just enough extra anions to take the electrons of the faces' cut bonds. The insulator was melted and quenched between the faces by the learned potential PET-MAD, with every mass set to 25 u, under restraints that keep the channel whole, its back bonds free of anions, the anions apart and the film unpolarised. Then r²SCAN relaxed it for up to about eight steps at one k-point, with the channel's inner planes held, and lined up the two sides by the potentials at their atoms. The insulator's edges are medians over 6 cells of the glass alone, which PET-MAD quenched and r²SCAN relaxed. They are from PBE0 with 1/ε∞ of exact exchange, in one snapshot of PET-MAD's zero-point and 300 K vibrations. The channel's edges are HSE06's at r²SCAN's lattice, with the valence edge raised as spin–orbit coupling raises r²SCAN's. The code is our DFT code, but for the channel's lattice and spin–orbit shift and the glass's ε∞, which are VASP's.", "check_against_measurements": {"summary": "This method failed its check, against internal photoemission from one group on 12 channels and photoemission from seven groups on silicon. Between channels, a change in the insulator's conduction edge over the channel's valence edge was 0.68 eV off (root mean square), where 0.5 was allowed and predicting no change gives 0.70. A change of insulator was 0.69 eV off for electrons, against 0.64, and 0.87 for holes, against 0.92. Without silica, both were about twice as far off as predicting no change. Against internal photoemission, the conduction edges of insulators other than silica lay 0.5 eV too low on silicon, on average, and 0.5 eV too high on germanium. Barriers for holes were 0.7 eV too high on average, and Al₂O₃'s and HfO₂'s on silicon 0.9 to 2.3 eV too high. Nine of the alloy channels weren't compared, SiGe among them. The channel's gap, which the barrier for electrons subtracts, is unchecked, as are the density, the permittivity and the bonds.", "properties": {}}, "caveats": ["The potential feels no long-range field, and it sets where the ions near the interface end up, and so the interface's dipole. Melting eight pairs again in r²SCAN moved their mean barriers by up to 0.7 eV, and the standard errors leave that out.", "A stack has a gap if r²SCAN gives it over 0.3 eV at its one k-point. The others are averaged in, and the mean is unsound if they are the majority.", "By our own rule, a cell is partly crystallised if its cations' strongest Bragg peak is over half a perfect crystal's. Glassy ones have 0.15 to 0.4 of it, and some lie between.", "The hybrid's gaps of these glasses can miss those of real films by about 2 eV either way. Silica's is 9.9 eV against a measured 8.9 (Afanas'ev and Stesmans, 2000)."], "this_stack": {"electron_barrier_ev": 0.84, "hole_barrier_ev": 3.305, "r2scan_gap_at_one_k_point_ev": 0.864}, "mean_of_all_stacks": {"electron_barrier_ev": 0.767, "hole_barrier_ev": 3.377, "percent_with_a_gap": 100.0}, "partly_crystallised": false, "strongest_bragg_peak_of_the_cations": 0.143, "mean_atom_of_the_channel_faces": {"bonds_to_insulator_anions": 2.0, "bonds_to_insulator_cations": 0.25, "bonds_along_the_face": 0.0, "share_with_under_four_bonds": 0.062}, "largest_force_left_ev_angstrom": 0.124, "quench_ps": 14.1, "structure_from_learned_potential": {"lattice_angstrom": [[12.272, 0.0, 0.0], [0.0, 12.272, 0.0], [0.0, 0.0, 33.314]], "sites_fractional": [["Ga", 0.016, 0.0132, 0.4614], ["Ga", 0.2462, 0.1817, 0.4805], ["Ga", 0.9901, 0.4849, 0.4534], ["Ga", 0.2539, 0.7646, 0.4624], ["Ga", 0.4651, 0.9664, 0.4609], ["Ga", 0.7981, 0.3131, 0.4535], ["Ga", 0.5232, 0.5362, 0.4595], ["Ga", 0.724, 0.7378, 0.4702], ["Sb", 0.1331, 0.3584, 0.4177], ["Sb", 0.371, 0.1249, 0.4176], ["Sb", 0.113, 0.8675, 0.4139], ["Sb", 0.37, 0.6295, 0.4159], ["Sb", 0.6214, 0.3819, 0.4161], ["Sb", 0.8858, 0.1394, 0.416], ["Sb", 0.6231, 0.8714, 0.4179], ["Sb", 0.8649, 0.632, 0.4173], ["Ga", 0.0081, 0.2589, 0.3671], ["Ga", 0.2454, 0.9968, 0.3705], ["Ga", 0.9918, 0.7439, 0.3683], ["Ga", 0.2423, 0.4945, 0.3711], ["Ga", 0.4972, 0.2485, 0.37], ["Ga", 0.7506, 0.0033, 0.3721], ["Ga", 0.5001, 0.7504, 0.3692], ["Ga", 0.7508, 0.5042, 0.3691], ["Sb", 0.125, 0.125, 0.3223], ["Sb", 0.375, 0.375, 0.3223], ["Sb", 0.125, 0.625, 0.3223], ["Sb", 0.375, 0.875, 0.3223], ["Sb", 0.625, 0.125, 0.3223], ["Sb", 0.875, 0.375, 0.3223], ["Sb", 0.625, 0.625, 0.3223], ["Sb", 0.875, 0.875, 0.3223], ["Ga", 0.0, 0.0, 0.2763], ["Ga", 0.25, 0.25, 0.2763], ["Ga", 0.0, 0.5, 0.2763], ["Ga", 0.25, 0.75, 0.2763], ["Ga", 0.5, 0.0, 0.2763], ["Ga", 0.75, 0.25, 0.2763], ["Ga", 0.5, 0.5, 0.2763], ["Ga", 0.75, 0.75, 0.2763], ["Sb", 0.125, 0.375, 0.2302], ["Sb", 0.375, 0.125, 0.2302], ["Sb", 0.125, 0.875, 0.2302], ["Sb", 0.375, 0.625, 0.2302], ["Sb", 0.625, 0.375, 0.2302], ["Sb", 0.875, 0.125, 0.2302], ["Sb", 0.625, 0.875, 0.2302], ["Sb", 0.875, 0.625, 0.2302], ["Ga", 0.0, 0.25, 0.1842], ["Ga", 0.25, 0.0, 0.1842], ["Ga", 0.0, 0.75, 0.1842], ["Ga", 0.25, 0.5, 0.1842], ["Ga", 0.5, 0.25, 0.1842], ["Ga", 0.75, 0.0, 0.1842], ["Ga", 0.5, 0.75, 0.1842], ["Ga", 0.75, 0.5, 0.1842], ["Sb", 0.125, 0.125, 0.1381], ["Sb", 0.375, 0.375, 0.1381], ["Sb", 0.125, 0.625, 0.1381], ["Sb", 0.375, 0.875, 0.1381], ["Sb", 0.625, 0.125, 0.1381], ["Sb", 0.875, 0.375, 0.1381], ["Sb", 0.625, 0.625, 0.1381], ["Sb", 0.875, 0.875, 0.1381], ["Ga", 0.9982, 0.9953, 0.0873], ["Ga", 0.2493, 0.253, 0.0933], ["Ga", 0.001, 0.4984, 0.0958], ["Ga", 0.2506, 0.754, 0.0888], ["Ga", 0.4958, 0.0022, 0.0919], ["Ga", 0.7544, 0.243, 0.0903], ["Ga", 0.5019, 0.4987, 0.0921], ["Ga", 0.7439, 0.7562, 0.0905], ["Sb", 0.1209, 0.3763, 0.0501], ["Sb", 0.3687, 0.1278, 0.0472], ["Sb", 0.1288, 0.8769, 0.038], ["Sb", 0.3796, 0.6224, 0.0458], ["Sb", 0.6302, 0.3746, 0.047], ["Sb", 0.8572, 0.1065, 0.0398], ["Sb", 0.6073, 0.8765, 0.0422], ["Sb", 0.8891, 0.6322, 0.0519], ["Ga", 0.0215, 0.2187, 0.011], ["Ga", 0.2247, 0.0431, 0.9944], ["Ga", 0.033, 0.7095, 0.9977], ["Ga", 0.225, 0.5204, 0.0054], ["Ga", 0.5137, 0.233, 0.004], ["Ga", 0.6866, 0.0095, 0.9862], ["Ga", 0.4896, 0.7438, 0.9925], ["Ga", 0.8002, 0.4723, 0.0131], ["O", 0.7061, 0.4945, 0.5481], ["O", 0.6898, 0.6691, 0.8103], ["O", 0.3247, 0.9011, 0.4703], ["O", 0.9801, 0.9625, 0.5753], ["O", 0.1459, 0.0557, 0.487], ["O", 0.2901, 0.4239, 0.9711], ["Ti", 0.8897, 0.8016, 0.7632], ["Ti", 0.8164, 0.3983, 0.9345], ["Ti", 0.1174, 0.538, 0.8294], ["Ti", 0.8846, 0.9552, 0.6251], ["O", 0.7673, 0.7932, 0.52], ["O", 0.7677, 0.9956, 0.6554], ["O", 0.2652, 0.8179, 0.6148], ["Ti", 0.2853, 0.4177, 0.7831], ["Ti", 0.5296, 0.0323, 0.774], ["O", 0.9625, 0.094, 0.6308], ["Ti", 0.755, 0.0108, 0.7108], ["O", 0.904, 0.9827, 0.4966], ["O", 0.0301, 0.5048, 0.6428], ["Ti", 0.3727, 0.3961, 0.9303], ["Ti", 0.2819, 0.963, 0.6221], ["O", 0.5294, 0.9611, 0.5113], ["Ti", 0.9339, 0.4097, 0.8503], ["O", 0.6309, 0.3013, 0.7972], ["Ti", 0.0793, 0.0724, 0.5893], ["O", 0.185, 0.3281, 0.8133], ["O", 0.9382, 0.7171, 0.9536], ["Ti", 0.8984, 0.8818, 0.5345], ["O", 0.2254, 0.3747, 0.6805], ["O", 0.9087, 0.8592, 0.8138], ["O", 0.0716, 0.5707, 0.4867], ["O", 0.2735, 0.5667, 0.6495], ["O", 0.5499, 0.0982, 0.8222], ["Ti", 0.3372, 0.7238, 0.763], ["O", 0.5847, 0.3039, 0.7055], ["Ti", 0.2684, 0.7359, 0.5675], ["Ti", 0.3942, 0.6798, 0.9067], ["O", 0.1918, 0.9389, 0.6746], ["O", 0.1096, 0.7081, 0.6736], ["O", 0.7926, 0.8859, 0.7369], ["O", 0.1987, 0.1043, 0.624], ["O", 0.3187, 0.0174, 0.9531], ["Ti", 0.6427, 0.0545, 0.8611], ["O", 0.9568, 0.2637, 0.8295], ["Ti", 0.6939, 0.7802, 0.575], ["O", 0.6312, 0.6255, 0.4831], ["Ti", 0.9923, 0.9711, 0.8315], ["O", 0.5862, 0.6974, 0.7298], ["O", 0.9179, 0.6038, 0.5442], ["O", 0.8707, 0.3147, 0.8917], ["O", 0.6176, 0.9073, 0.8645], ["O", 0.7594, 0.4396, 0.7445], ["Ti", 0.9342, 0.1878, 0.6736], ["Ti", 0.6006, 0.2247, 0.9232], ["Ti", 0.5775, 0.5781, 0.5401], ["O", 0.4205, 0.9837, 0.5948], ["O", 0.8556, 0.5225, 0.8934], ["O", 0.6028, 0.7348, 0.9557], ["O", 0.6993, 0.9284, 0.9398], ["O", 0.3286, 0.8587, 0.8079], ["Ti", 0.2555, 0.9951, 0.7955], ["Ti", 0.6291, 0.3776, 0.7496], ["O", 0.1298, 0.6549, 0.5815], ["O", 0.1884, 0.9739, 0.7512], ["O", 0.5353, 0.0873, 0.9055], ["O", 0.2056, 0.2988, 0.5093], ["O", 0.5736, 0.1306, 0.6432], ["O", 0.1987, 0.7173, 0.7816], ["O", 0.1302, 0.6101, 0.9818], ["O", 0.192, 0.9757, 0.5685], ["O", 0.0008, 0.791, 0.5169], ["Ti", 0.8868, 0.5062, 0.7616], ["Ti", 0.2915, 0.024, 0.7096], ["O", 0.5755, 0.9032, 0.6806], ["O", 0.3587, 0.6311, 0.5782], ["Ti", 0.2598, 0.977, 0.5179], ["O", 0.0119, 0.4084, 0.549], ["O", 0.5528, 0.4876, 0.7783], ["O", 0.3982, 0.3362, 0.8197], ["O", 0.7735, 0.0845, 0.8313], ["O", 0.8144, 0.8697, 0.5868], ["O", 0.2811, 0.3445, 0.8913], ["O", 0.1831, 0.4589, 0.7452], ["Ti", 0.3907, 0.0384, 0.907], ["O", 0.8667, 0.1087, 0.7142], ["O", 0.4142, 0.5324, 0.9141], ["Ti", 0.5468, 0.3738, 0.8325], ["Ti", 0.4242, 0.5836, 0.6277], ["O", 0.0625, 0.2595, 0.6735], ["Ti", 0.1946, 0.7726, 0.8332], ["O", 0.2088, 0.1329, 0.8151], ["Ti", 0.5405, 0.2777, 0.6538], ["O", 0.4717, 0.7059, 0.6511], ["O", 0.0062, 0.0732, 0.7948], ["O", 0.4716, 0.2869, 0.9531], ["O", 0.0548, 0.1812, 0.5567], ["Ti", 0.838, 0.639, 0.9298], ["O", 0.7255, 0.155, 0.8974], ["O", 0.2645, 0.53, 0.8179], ["O", 0.4514, 0.4742, 0.6667], ["O", 0.065, 0.2637, 0.7499], ["O", 0.8721, 0.411, 0.4853], ["O", 0.3881, 0.996, 0.6653], ["O", 0.392, 0.2621, 0.6431], ["O", 0.4832, 0.5019, 0.5116], ["O", 0.6882, 0.3396, 0.9405], ["Ti", 0.889, 0.4441, 0.6547], ["Ti", 0.0932, 0.3716, 0.7129], ["O", 0.2869, 0.7221, 0.8724], ["O", 0.7493, 0.708, 0.8923], ["O", 0.1361, 0.9156, 0.834], ["O", 0.6012, 0.8972, 0.5967], ["O", 0.8855, 0.372, 0.9818], ["O", 0.006, 0.4764, 0.7984], ["O", 0.7706, 0.5429, 0.9628], ["O", 0.0593, 0.4581, 0.8708], ["O", 0.0141, 0.8321, 0.7385], ["Ti", 0.5297, 0.993, 0.6374], ["O", 0.1996, 0.3182, 0.6006], ["Ti", 0.8564, 0.164, 0.8643], ["O", 0.767, 0.5189, 0.6593], ["O", 0.3817, 0.7475, 0.9539], ["O", 0.4009, 0.9227, 0.8742], ["Ti", 0.292, 0.2583, 0.848], ["O", 0.3812, 0.388, 0.7414], ["O", 0.6349, 0.064, 0.7377], ["O", 0.3798, 0.0445, 0.7614], ["O", 0.9529, 0.0576, 0.8757], ["O", 0.5455, 0.2988, 0.8783], ["O", 0.3539, 0.604, 0.7328], ["O", 0.5595, 0.742, 0.5472], ["O", 0.6182, 0.4968, 0.8572], ["Ti", 0.4922, 0.8863, 0.5543], ["Ti", 0.2472, 0.2486, 0.6477], ["Ti", 0.5036, 0.7825, 0.6961], ["O", 0.8767, 0.6494, 0.758], ["Ti", 0.8753, 0.4685, 0.5445], ["O", 0.8429, 0.4346, 0.5987], ["O", 0.2582, 0.1551, 0.6985], ["O", 0.7119, 0.6596, 0.5999], ["Ti", 0.1342, 0.6046, 0.6358], ["Ti", 0.6447, 0.8112, 0.9124], ["O", 0.617, 0.1427, 0.9774], ["O", 0.35, 0.8502, 0.5425], ["Ti", 0.1247, 0.3134, 0.5542], ["O", 0.5422, 0.5393, 0.5943], ["Ti", 0.574, 0.6364, 0.7783], ["O", 0.6271, 0.3626, 0.623], ["O", 0.3274, 0.1389, 0.8772], ["Ti", 0.0581, 0.658, 0.5284], ["O", 0.1166, 0.1393, 0.983], ["O", 0.3799, 0.823, 0.724], ["O", 0.8487, 0.3008, 0.6628], ["O", 0.9608, 0.4512, 0.7144], ["Ti", 0.7332, 0.5785, 0.8505], ["O", 0.5413, 0.8952, 0.7913], ["O", 0.0843, 0.674, 0.845], ["O", 0.4545, 0.6988, 0.8021], ["O", 0.2055, 0.7246, 0.5135], ["Ti", 0.3348, 0.4753, 0.7007], ["Ti", 0.6949, 0.4918, 0.6093], ["O", 0.9666, 0.8748, 0.6575], ["Ti", 0.0809, 0.8436, 0.6895], ["O", 0.336, 0.0941, 0.5164], ["Ti", 0.4748, 0.8394, 0.8376], ["Ti", 0.0765, 0.2085, 0.7982], ["O", 0.5167, 0.7398, 0.8809], ["O", 0.8201, 0.4854, 0.8199]]}, "structure_after_r2scan": {"lattice_angstrom": [[12.272, 0.0, 0.0], [0.0, 12.272, 0.0], [0.0, 0.0, 33.314]], "sites_fractional": [["Ga", 0.0233, 0.0148, 0.4596], ["Ga", 0.2551, 0.181, 0.4779], ["Ga", 0.9952, 0.4814, 0.4523], ["Ga", 0.2595, 0.7643, 0.4606], ["Ga", 0.4738, 0.9644, 0.459], ["Ga", 0.8025, 0.3098, 0.4531], ["Ga", 0.5294, 0.5345, 0.4589], ["Ga", 0.7339, 0.7336, 0.4684], ["Sb", 0.1369, 0.3544, 0.4175], ["Sb", 0.3785, 0.122, 0.4164], ["Sb", 0.117, 0.8669, 0.4134], ["Sb", 0.375, 0.6273, 0.4161], ["Sb", 0.6264, 0.3808, 0.4161], ["Sb", 0.8901, 0.1391, 0.4156], ["Sb", 0.6286, 0.8677, 0.4172], ["Sb", 0.8713, 0.6283, 0.4169], ["Ga", 0.0091, 0.26, 0.3662], ["Ga", 0.2477, 0.9977, 0.3699], ["Ga", 0.9939, 0.7452, 0.3677], ["Ga", 0.244, 0.4942, 0.3707], ["Ga", 0.4999, 0.25, 0.3693], ["Ga", 0.7518, 0.0033, 0.3716], ["Ga", 0.5012, 0.7502, 0.3687], ["Ga", 0.7522, 0.5045, 0.3685], ["Sb", 0.125, 0.125, 0.3223], ["Sb", 0.375, 0.375, 0.3223], ["Sb", 0.125, 0.625, 0.3223], ["Sb", 0.375, 0.875, 0.3223], ["Sb", 0.625, 0.125, 0.3223], ["Sb", 0.875, 0.375, 0.3223], ["Sb", 0.625, 0.625, 0.3223], ["Sb", 0.875, 0.875, 0.3223], ["Ga", 0.0, 0.0, 0.2763], ["Ga", 0.25, 0.25, 0.2763], ["Ga", 0.0, 0.5, 0.2763], ["Ga", 0.25, 0.75, 0.2763], ["Ga", 0.5, 0.0, 0.2763], ["Ga", 0.75, 0.25, 0.2763], ["Ga", 0.5, 0.5, 0.2763], ["Ga", 0.75, 0.75, 0.2763], ["Sb", 0.125, 0.375, 0.2302], ["Sb", 0.375, 0.125, 0.2302], ["Sb", 0.125, 0.875, 0.2302], ["Sb", 0.375, 0.625, 0.2302], ["Sb", 0.625, 0.375, 0.2302], ["Sb", 0.875, 0.125, 0.2302], ["Sb", 0.625, 0.875, 0.2302], ["Sb", 0.875, 0.625, 0.2302], ["Ga", 0.0, 0.25, 0.1842], ["Ga", 0.25, 0.0, 0.1842], ["Ga", 0.0, 0.75, 0.1842], ["Ga", 0.25, 0.5, 0.1842], ["Ga", 0.5, 0.25, 0.1842], ["Ga", 0.75, 0.0, 0.1842], ["Ga", 0.5, 0.75, 0.1842], ["Ga", 0.75, 0.5, 0.1842], ["Sb", 0.125, 0.125, 0.1381], ["Sb", 0.375, 0.375, 0.1381], ["Sb", 0.125, 0.625, 0.1381], ["Sb", 0.375, 0.875, 0.1381], ["Sb", 0.625, 0.125, 0.1381], ["Sb", 0.875, 0.375, 0.1381], ["Sb", 0.625, 0.625, 0.1381], ["Sb", 0.875, 0.875, 0.1381], ["Ga", 0.0005, 0.9927, 0.0866], ["Ga", 0.2515, 0.2508, 0.0931], ["Ga", 0.0033, 0.4978, 0.0961], ["Ga", 0.2513, 0.7556, 0.0879], ["Ga", 0.4953, 0.001, 0.0909], ["Ga", 0.7554, 0.24, 0.0911], ["Ga", 0.5037, 0.4975, 0.0924], ["Ga", 0.7443, 0.7551, 0.0904], ["Sb", 0.1214, 0.3732, 0.0502], ["Sb", 0.3673, 0.1268, 0.044], ["Sb", 0.1341, 0.8823, 0.0346], ["Sb", 0.3773, 0.616, 0.0454], ["Sb", 0.6352, 0.373, 0.0466], ["Sb", 0.8606, 0.1071, 0.0394], ["Sb", 0.6067, 0.8724, 0.0412], ["Sb", 0.8936, 0.633, 0.0512], ["Ga", 0.0067, 0.237, 0.0066], ["Ga", 0.2182, 0.0657, 0.9876], ["Ga", 0.041, 0.7086, 0.9975], ["Ga", 0.2251, 0.512, 0.004], ["Ga", 0.5207, 0.2309, 0.0046], ["Ga", 0.6994, 0.0064, 0.9883], ["Ga", 0.4932, 0.731, 0.9927], ["Ga", 0.8108, 0.4651, 0.015], ["O", 0.7155, 0.4874, 0.5476], ["O", 0.7032, 0.6677, 0.8102], ["O", 0.3335, 0.8992, 0.4684], ["O", 0.9932, 0.9594, 0.5736], ["O", 0.1557, 0.0554, 0.4846], ["O", 0.2926, 0.4185, 0.9677], ["Ti", 0.9098, 0.7997, 0.7613], ["Ti", 0.8316, 0.3908, 0.9353], ["Ti", 0.1253, 0.5402, 0.8292], ["Ti", 0.8979, 0.9538, 0.6231], ["O", 0.7761, 0.7919, 0.5184], ["O", 0.7826, 0.9957, 0.6543], ["O", 0.2668, 0.8175, 0.6131], ["Ti", 0.2927, 0.4149, 0.7828], ["Ti", 0.5499, 0.0256, 0.7748], ["O", 0.9761, 0.0927, 0.6288], ["Ti", 0.7742, 0.0076, 0.7095], ["O", 0.9138, 0.9814, 0.4957], ["O", 0.0462, 0.4888, 0.6429], ["Ti", 0.376, 0.3789, 0.9289], ["Ti", 0.2944, 0.9607, 0.6224], ["O", 0.538, 0.9582, 0.5098], ["Ti", 0.942, 0.4093, 0.8508], ["O", 0.6335, 0.3025, 0.796], ["Ti", 0.0931, 0.0678, 0.5868], ["O", 0.1949, 0.323, 0.8108], ["O", 0.9471, 0.7155, 0.9521], ["Ti", 0.9084, 0.879, 0.5326], ["O", 0.2403, 0.3718, 0.6798], ["O", 0.9278, 0.8578, 0.8116], ["O", 0.0822, 0.5652, 0.4849], ["O", 0.2828, 0.5625, 0.647], ["O", 0.5726, 0.0942, 0.8222], ["Ti", 0.3532, 0.7277, 0.7618], ["O", 0.5931, 0.302, 0.7045], ["Ti", 0.2757, 0.7364, 0.5658], ["Ti", 0.4076, 0.6593, 0.9035], ["O", 0.2076, 0.9303, 0.6774], ["O", 0.1162, 0.6975, 0.6703], ["O", 0.8128, 0.8802, 0.7339], ["O", 0.2103, 0.0949, 0.6248], ["O", 0.3083, 0.0461, 0.9434], ["Ti", 0.6581, 0.0477, 0.8623], ["O", 0.9602, 0.2638, 0.828], ["Ti", 0.7056, 0.7788, 0.5728], ["O", 0.64, 0.6223, 0.4825], ["Ti", 0.0091, 0.9719, 0.8294], ["O", 0.5997, 0.7002, 0.7277], ["O", 0.9265, 0.5975, 0.5419], ["O", 0.8855, 0.31, 0.8921], ["O", 0.6287, 0.9, 0.866], ["O", 0.772, 0.4338, 0.7448], ["Ti", 0.9525, 0.1821, 0.6728], ["Ti", 0.6135, 0.2162, 0.9249], ["Ti", 0.59, 0.5759, 0.5384], ["O", 0.43, 0.9802, 0.5941], ["O", 0.8671, 0.5149, 0.893], ["O", 0.6094, 0.7281, 0.9563], ["O", 0.7092, 0.9226, 0.9412], ["O", 0.3473, 0.8647, 0.8128], ["Ti", 0.2807, 0.004, 0.8001], ["Ti", 0.6381, 0.3781, 0.7486], ["O", 0.1383, 0.6477, 0.5795], ["O", 0.2121, 0.9761, 0.7559], ["O", 0.5431, 0.0854, 0.904], ["O", 0.2205, 0.2953, 0.5096], ["O", 0.5856, 0.1281, 0.6416], ["O", 0.2162, 0.727, 0.7813], ["O", 0.1307, 0.6031, 0.9805], ["O", 0.205, 0.9756, 0.5663], ["O", 0.0073, 0.7856, 0.5141], ["Ti", 0.8981, 0.5047, 0.7606], ["Ti", 0.308, 0.0167, 0.712], ["O", 0.5913, 0.8999, 0.6781], ["O", 0.3678, 0.6325, 0.5769], ["Ti", 0.2699, 0.9765, 0.515], ["O", 0.0226, 0.4023, 0.5478], ["O", 0.5657, 0.4942, 0.7729], ["O", 0.4033, 0.3338, 0.8198], ["O", 0.7878, 0.0781, 0.8321], ["O", 0.8264, 0.8683, 0.5853], ["O", 0.2944, 0.2934, 0.8931], ["O", 0.1909, 0.457, 0.7438], ["Ti", 0.3981, 0.0379, 0.9011], ["O", 0.8868, 0.1034, 0.7136], ["O", 0.4176, 0.5077, 0.9058], ["Ti", 0.5522, 0.3686, 0.8339], ["Ti", 0.4348, 0.5856, 0.6258], ["O", 0.0825, 0.2513, 0.6728], ["Ti", 0.2101, 0.7753, 0.8334], ["O", 0.1998, 0.1324, 0.8153], ["Ti", 0.5513, 0.2732, 0.6529], ["O", 0.4773, 0.7101, 0.6494], ["O", 0.0105, 0.0721, 0.7913], ["O", 0.4834, 0.2848, 0.9526], ["O", 0.0671, 0.1752, 0.5535], ["Ti", 0.851, 0.6319, 0.9299], ["O", 0.7392, 0.1477, 0.8985], ["O", 0.2713, 0.5293, 0.8163], ["O", 0.462, 0.4792, 0.6662], ["O", 0.0663, 0.2707, 0.7478], ["O", 0.8778, 0.4081, 0.4847], ["O", 0.4018, 0.9893, 0.6651], ["O", 0.4022, 0.2591, 0.6433], ["O", 0.4923, 0.5012, 0.5117], ["O", 0.7034, 0.3329, 0.9407], ["Ti", 0.8986, 0.4394, 0.6533], ["Ti", 0.1036, 0.3747, 0.7098], ["O", 0.3029, 0.7127, 0.8702], ["O", 0.7582, 0.6999, 0.8935], ["O", 0.1516, 0.9179, 0.8355], ["O", 0.6131, 0.8976, 0.5946], ["O", 0.9026, 0.3579, 0.983], ["O", 0.0158, 0.4784, 0.7978], ["O", 0.7892, 0.5314, 0.9632], ["O", 0.0706, 0.4573, 0.8702], ["O", 0.0355, 0.8277, 0.7363], ["Ti", 0.5409, 0.99, 0.6357], ["O", 0.2081, 0.3072, 0.6007], ["Ti", 0.8699, 0.1594, 0.8644], ["O", 0.7755, 0.5146, 0.6584], ["O", 0.3917, 0.7182, 0.9513], ["O", 0.4212, 0.9038, 0.884], ["Ti", 0.2999, 0.24, 0.8438], ["O", 0.3916, 0.394, 0.7413], ["O", 0.6529, 0.0555, 0.7371], ["O", 0.4008, 0.0474, 0.7632], ["O", 0.9695, 0.0559, 0.8742], ["O", 0.5614, 0.2908, 0.8777], ["O", 0.3614, 0.6125, 0.7294], ["O", 0.5701, 0.74, 0.5464], ["O", 0.6249, 0.4946, 0.8552], ["Ti", 0.5024, 0.884, 0.5527], ["Ti", 0.2566, 0.2425, 0.6483], ["Ti", 0.5156, 0.7842, 0.6946], ["O", 0.8885, 0.6487, 0.7571], ["Ti", 0.8848, 0.4623, 0.543], ["O", 0.8538, 0.4312, 0.5982], ["O", 0.2734, 0.1466, 0.6993], ["O", 0.7268, 0.6565, 0.5967], ["Ti", 0.1438, 0.5951, 0.6329], ["Ti", 0.6548, 0.8054, 0.9142], ["O", 0.6229, 0.1381, 0.9769], ["O", 0.3604, 0.847, 0.5408], ["Ti", 0.1361, 0.308, 0.5532], ["O", 0.5542, 0.542, 0.5941], ["Ti", 0.5889, 0.6398, 0.7766], ["O", 0.6347, 0.3602, 0.6218], ["O", 0.359, 0.1009, 0.8529], ["Ti", 0.067, 0.6529, 0.5262], ["O", 0.1053, 0.1568, 0.9784], ["O", 0.3978, 0.8322, 0.725], ["O", 0.8658, 0.2958, 0.6626], ["O", 0.9702, 0.4543, 0.7133], ["Ti", 0.7411, 0.5759, 0.8504], ["O", 0.557, 0.8897, 0.7935], ["O", 0.0959, 0.6778, 0.8432], ["O", 0.4665, 0.6962, 0.8007], ["O", 0.2119, 0.7249, 0.5123], ["Ti", 0.3457, 0.4778, 0.6995], ["Ti", 0.7048, 0.49, 0.6083], ["O", 0.98, 0.8726, 0.6553], ["Ti", 0.0944, 0.8348, 0.6864], ["O", 0.3473, 0.0924, 0.5136], ["Ti", 0.4886, 0.8323, 0.8405], ["Ti", 0.0755, 0.2097, 0.7954], ["O", 0.5316, 0.7234, 0.8792], ["O", 0.8298, 0.4827, 0.8202]]}, "definitions": "The barrier for holes is the channel's valence edge less the insulator's, and that for electrons is the insulator's conduction edge less the channel's. By our own rule, the glass's valence edge passes over one filled level for every 20 anions, which in oxides usually puts it 0.2 to 0.7 eV under the highest, and with nitrogen can put it further. Its conduction edge passes over up to as many empty levels that are spread over fewer than ten atoms.", "run_times": ["r²SCAN and HSE06 on the channel's crystal in our DFT code (8 atoms): 64 s on 16 vCPUs (AMD EPYC).", "melt, quench and vibrations of the glass with PET-MAD, 6 runs (105 atoms): 1,273 to 3,228 s each on 4 vCPUs (AMD EPYC, Intel Xeon).", "r²SCAN relaxation of the glass in our DFT code, 6 runs (105 atoms): 143 to 1,404 s each on 16 vCPUs (AMD EPYC, Intel Xeon).", "levels of the glass in our DFT code, once with HSE06 and twice with dielectric-dependent PBE0, 6 runs (105 atoms): 282 to 732 s each on 16 vCPUs (AMD EPYC).", "melt and quench of the insulator on the channel with PET-MAD, 10 runs (256 atoms): 1,123 to 1,910 s each on 16 vCPUs (AMD EPYC).", "r²SCAN relaxation of the stack in our DFT code, 10 runs (256 atoms): 368 to 821 s each on 16 vCPUs (AMD EPYC, Intel Xeon)."]}